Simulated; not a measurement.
{"formula": "CeAl2", "space_group": "Fd-3m", "property": "the thermal expansion, the Grüneisen parameter, and the volume and bulk modulus when warm", "method": {"name": "quasi-harmonic phonons, starting from the crystal as relaxed in r²SCAN", "program": "The DFT code; the learned potential PET-OMat", "settings": {"functional": "r2SCAN", "axes": false}, "run_in": "r²SCAN", "as_run": ["Thermal expansion, quasi-harmonic to first order, in the DFT code with r²SCAN. The expansion isn't settled, since at face value there is an imaginary mode of 91i cm⁻¹ at L, which has 52% of its kinetic energy on Ce. Also, the force constants change too little with strain to be told from their noise."], "in_general": "Phonons at a few wavevectors are calculated with the crystal pulled and pushed, after relaxing it in the chosen functional. Grüneisen's relation gives the expansion, at the volume of 0 K. Further anharmonicity and magnetic disorder are left out. For 50 simple crystals at 300 K, PBEsol and r²SCAN were typically 5–10% off measurement, and one time in ten a quarter off (Adachi, 2009; Corruccini and Gniewek, 1961; others). The DFT code gives the forces and stresses. Our own scripts take the compliance and the phonons by finite differences, and sum over the modes. Learned potentials, on structures that they relaxed, usually guide the choice of wavevectors and swelling."}, "values": {"mean_linear_thermal_expansion_at_300_K_by_r²SCAN_in_10⁻⁶/K": null, "mean_linear_thermal_expansion_from_300_to_1000_K_by_r²SCAN_in_10⁻⁶/K": null, "mean_Grüneisen_parameter_at_300_K_by_r²SCAN": null, "thermal_pressure_coefficient_at_300_K_by_r²SCAN_in_MPa/K": null, "Reuss_bulk_modulus_at_300_K_by_r²SCAN_in_GPa": null, "heat_capacity_at_constant_pressure_at_300_K_by_r²SCAN_in_J/(K·mol_of_atoms)": null, "volume_at_300_K_with_vibrations_by_r²SCAN_in_Å³_per_atom": null, "mean_linear_thermal_expansion_at_300_K_in_the_full_quasi-harmonic_approximation_by_r²SCAN_in_10⁻⁶/K": null, "share_of_the_positive_part_of_the_expansion_at_300_K_that_modes_with_a_negative_Grüneisen_parameter_cancel_by_r²SCAN_in_%": null}, "structure": {"origin_choice": 2, "cell": {"a": 7.99}, "sites": [["Ce", "8a", 0.125, 0.125, 0.125], ["Al", "16d", 0.5, 0.5, 0.5]], "relaxed_in": "r²SCAN", "starting_structure": "a measured one from the Crystallography Open Database"}, "notes_on_the_results": {"notes": ["Thermal expansion, quasi-harmonic to first order, in the DFT code with r²SCAN. The expansion isn't settled, since at face value there is an imaginary mode of 91i cm⁻¹ at L, which has 52% of its kinetic energy on Ce. Also, the force constants change too little with strain to be told from their noise."]}, "run_times": {"this_calculation": ["The learned potential PET-OMat, relaxation, and quasi-harmonic phonons in supercells (6-atom unit cell): 32 s on 4 vCPUs (Intel Xeon).", "r²SCAN single point, 8 runs (6 atoms, 9×9×9 k-mesh, spin-polarised): 41 to 92 s each on 4 vCPUs (AMD EPYC), summing to 8.0 min.", "r²SCAN single point, 14 runs (12 atoms, 108 k-points, spin-polarised): 3.7 to 9.7 min each on 16 vCPUs (AMD EPYC), summing to 85 min.", "Together these used 23 vCPU-hours."]}}